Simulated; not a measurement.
{"formula": "HfNi12Al3", "space_group": "P4/mmm", "property": "magnetic moments under pressure", "method": {"name": "r²SCAN, from cells of slightly less and more volume with the shape and atoms relaxed, at 0 K", "program": "dft", "known_error": "In our tests of r²SCAN on three strongly magnetic metals, the net moment's fall with pressure was within 12% of the measured one in two of them, but three times too small in YFe₂, and in 29 crystals whose d ln m/d ln V was 1 or more, another meta-GGA found no magnetic order in half, and typically differed by a factor of two in the rest."}, "notes": ["The values leave out spin–orbit coupling.", "The remaining notes are on the crystal's structure and ground state.", "r²SCAN can give a metal moments that are too large, or that the real one lacks, and can choose the wrong order."], "caution": "The crystal's structure or ground state is in some doubt; see the notes after the results.", "structure": {"cell": {"a": 3.589, "c": 14.118}, "sites": [["Hf", "1a", 0, 0, 0], ["Ni", "1c", 0.5, 0.5, 0], ["Ni", "1d", 0.5, 0.5, 0.5], ["Ni", "2h", 0.5, 0.5, 0.2559], ["Ni", "4i", 0, 0.5, 0.1347], ["Ni", "4i", 0, 0.5, 0.3776], ["Al", "1b", 0, 0, 0.5], ["Al", "2g", 0, 0, 0.2565]], "relaxed_in": "r²SCAN", "starting_structure": "a calculated one from the Materials Project"}, "values": {"log_moment_slope_with_log_volume": 1.05, "hydrostatic_bulk_modulus_GPa": 201}, "ground_state": {"method": "r²SCAN", "program": "dft", "energy_above_hull_meV_per_atom": 7, "magnetic_order": "ferromagnetic", "kind_of_order_is_decided_in_this_method": false}, "notes_on_the_results": {"notes": ["With 2% less and more volume (steps of 0.02 in ln V), and the shape and atoms relaxed, in the same magnetic order, the pressure changes by +4.20 and −3.84 GPa, which is a bulk modulus of 201 GPa. Each 1% of volume changes a by 0.33% and c by 0.34%.", "The integral of the spin density's size, which is 0.25 μB per atom, changes by −2.08% when squeezed and by +2.11% when stretched, so d ln m/d ln V is 1.05. The net moment changes by −0.025 and +0.025 μB per formula unit.", "The remaining notes are on the crystal's structure and ground state.", "The magnetic order is undecided, since the lowest states are too close to rank with confidence."]}, "run_times": {"this_property": ["r²SCAN relaxation in a fixed cell, 5 runs (16 atoms, 484 k-points, spin-polarised): from 43 s (3 steps) to 73 s (2 steps) on 16 vCPUs (Intel Xeon), summing to 5.0 min."]}}